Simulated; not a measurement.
{"formula": "Ag4Te2Se", "space_group": "C2/m", "property": "orbital make-up of the electronic states", "method": {"name": "r²SCAN, with Löwdin's projections of the states", "program": "our DFT code", "known_error": "In our tests on 61 crystals, our DFT code and VASP agreed within 0.05 eV on a centre and 1 point on a share nine times in ten, but another choice of orbitals often changes a share by 10 to 60% of itself, and typically moves a centre by 0.1 eV, or by 0.3 for an early metal's d and 0.7 for a metal's p."}, "notes": ["Our DFT code projects the states on free atoms' orbitals, made orthogonal by Löwdin's method, and our own script averages over energy, so counts and shares are approximate.", "A shell's centre is the mean energy of the middle 80% of its filled states, over all its element's atoms, and its marks are the means around their 10% and 90% points. Its count includes its share of the bonds, so a formally empty shell has one too.", "Energies are from the Fermi level, and states are counted down to −12 eV, or −17 for Te 5s, Te 5p and Se 4p. A shell may have gaps between its marks, so its centre is a mean and needn't be a level. Weight in a distant band can pull a mark far out, and the centre too.", "Densities of states are of both spins, and are converged to about 5%, except beside narrow peaks and in dips. Those at the Fermi level are averaged over about 0.1 eV, so beside a steep edge they take in its tail.", "The rest of the states lies in shells that aren't named, such as most elements' outer s, or in no orbital, as between the atoms. Most metals' empty p shells aren't projected on, so their neighbours' counts and shares take in part of that weight.", "These states are calculated without spin–orbit coupling, which would split Se 4p and Te 5p.", "The remaining notes are on the crystal's structure and ground state.", "r²SCAN puts Cu's and Ag's filled d levels too high, so such a compound's gap is typically 0.6 to 1.1 eV too narrow, and can close."], "values": {"filled_shells": {"Ag 4d": {"electrons_per_atom": 9.9, "centre_eV": -4.42, "lower_mark_eV": -5.5, "upper_mark_eV": -3.1}, "Te 5s": {"electrons_per_atom": 1.9, "centre_eV": -11.84, "lower_mark_eV": -12.8, "upper_mark_eV": -7.3}, "Te 5p": {"electrons_per_atom": 4.4, "centre_eV": -3.39, "lower_mark_eV": -5.8, "upper_mark_eV": -0.9}, "Se 4p": {"electrons_per_atom": 4.9, "centre_eV": -3.08, "lower_mark_eV": -5.8, "upper_mark_eV": -0.9}}, "states_at_the_fermi_level_per_eV_per_atom": 0.15, "mean_states_per_eV_per_atom_in_ranges_from_the_fermi_level": {"−1.5 to 0 eV": 0.43, "−0.3 to 0 eV": 0.12, "0 to 0.3 eV": 0.16, "0 to 1.5 eV": 0.18}, "shares_at_the_fermi_level_percent": {"Te 5p": 57, "Ag 4d": 15, "Se 4p": 14, "Te 5s": 2, "the rest": 12}, "states_at_the_fermi_level_per_eV_per_atom_of_its_element": {"Ag 4d": 0.039, "Te 5s": 0.013, "Te 5p": 0.31, "Se 4p": 0.15}}, "structure": {"cell": {"a": 12.485, "b": 4.528, "c": 7.283, "beta": 124.65}, "sites": [["Ag", "4i", 0.1652, 0, 0.8715], ["Ag", "4i", 0.3604, 0, 0.7832], ["Te", "4i", 0.3603, 0, 0.3871], ["Se", "2a", 0, 0, 0]], "relaxed_in": "r²SCAN", "starting_structure": "a calculated one from the Alexandria database"}, "ground_state": {"method": "r²SCAN", "program": "our DFT code", "energy_above_hull_meV_per_atom": 38, "magnetic_order": "none"}, "notes_on_the_results": {"notes": ["Within 1.5 eV of the Fermi level the density of states, per eV and atom and averaged over about 0.1 eV, is highest (0.72) at −1.20 eV. Within 1.5 eV of the Fermi level it is lowest (0.12) at −0.20 eV."]}, "run_times": {"this_property": ["Our DFT code, r²SCAN single point with density of states (7 atoms, 9×9×9 k-mesh, 17×17×17 k-mesh for the density of states): 68 s on 16 vCPUs (AMD EPYC)."]}}